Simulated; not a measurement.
{"material": "amorphous Hf₀.₈Ga₀.₂O₁.₉ on 4H-SiC", "family": "amorphous insulators on GaN and silicon carbide", "design": {"channel": "4H-SiC", "host": "Hf", "guest": "Ga", "share": 0.2, "nitrogen": 0}, "what": "one cell of amorphous Hf₀.₈Ga₀.₂O₁.₉", "formula": "Ga8Hf32O76", "method": "Quenched from the melt with the learned potential PET-MAD, which also gave the vibrations, and relaxed with its cell in r²SCAN (our DFT code). The gap with vibrations is from one snapshot, so its difference from the gap at rest is noisy. A gap is at Γ. It passes over one filled level for every 20 anions, and up to as many empty ones that are spread over fewer than ten atoms. The optical permittivity is from r²SCAN in VASP.", "check_against_measurements": {"summary": "Barriers for holes were compared with 18 photoemission values from three groups, mostly of simple oxides on GaN. A change of insulator within one group's values was 0.63 eV off, against 1.03 eV for predicting no change, but among the metal oxides alone it was hardly better than predicting no change. Barriers for electrons failed the same check (1.6 eV off, no better than no change), and oxynitrides, the interface's own dipole and the other properties are unchecked.", "properties": {"barrier for holes": {"bar": "missed, with an error in a change of 0.63 eV, where 0.5 was allowed and predicting no change gives 1.03", "least_change_taken_as_resolved": "0.65 eV"}}, "failed": {"barrier for electrons": "an error in a change of 1.63 eV, against a bar of 0.50 and 1.60 for predicting no change"}}, "known_limit": "Against 12 measured cases on GaN and SiC, ten of this method's conduction edges were within about 0.8 eV, as often high as low. MgO's was about 3 eV too low, and that of an oxide of Al and Ti 1.5 eV too high. So a change in the barrier for electrons between insulators was no better than predicting none.", "caveats": ["By our own rule, a cell is partly crystallised if its cations' strongest Bragg peak is over half a perfect crystal's. Glassy ones have 0.15 to 0.4 of it, and some lie between.", "The hybrid's gaps of these glasses can miss those of real films by about 2 eV either way. Silica's is 9.9 eV against a measured 8.9 (Afanas'ev and Stesmans, 2000), and MgO's barriers on GaN are 2.3 eV for holes and 0.1 for electrons, against a measured 1.2 and 2.8 (Supardan and colleagues, 2019)."], "quench_ps": 13.8, "partly_crystallised": false, "density_g_cm3": 8.235, "optical_permittivity_zz": 3.997, "gap_ev": {"r2scan": 4.21, "hse06": 5.302, "dielectric_dependent_pbe0": 6.05, "dielectric_dependent_pbe0_with_vibrations": 5.764}, "cations": {"Ga": {"anions_around": 4.5, "median_bond_angstrom": 1.9}, "Hf": {"anions_around": 6.219, "median_bond_angstrom": 2.112}}, "largest_force_left_ev_angstrom": 0.297, "structure_from_learned_potential": {"lattice_angstrom": [[11.527, 0.0, 0.0], [0.0, 11.527, 0.0], [0.0, 0.0, 11.527]], "sites_fractional": [["Ga", 0.5868, 0.0878, 0.5806], ["O", 0.5188, 0.329, 0.2037], ["O", 0.2449, 0.7788, 0.8843], ["O", 0.8318, 0.2102, 0.994], ["O", 0.7316, 0.0014, 0.4602], ["O", 0.4676, 0.1693, 0.6717], ["Hf", 0.556, 0.8055, 0.1222], ["Ga", 0.2798, 0.0556, 0.2609], ["O", 0.7553, 0.1476, 0.2039], ["Hf", 0.9677, 0.803, 0.0573], ["O", 0.5195, 0.0258, 0.8169], ["O", 0.9703, 0.1172, 0.804], ["Hf", 0.1404, 0.3093, 0.2092], ["Hf", 0.1811, 0.3604, 0.4801], ["O", 0.7876, 0.7993, 0.3779], ["O", 0.9234, 0.805, 0.8653], ["O", 0.4356, 0.5817, 0.2286], ["Hf", 0.5648, 0.2001, 0.8459], ["O", 0.1832, 0.5774, 0.8122], ["O", 0.2501, 0.9306, 0.3502], ["Hf", 0.6262, 0.8632, 0.4189], ["Ga", 0.0041, 0.1393, 0.5021], ["O", 0.8736, 0.9458, 0.0752], ["O", 0.3492, 0.0284, 0.113], ["Ga", 0.1363, 0.0683, 0.8102], ["Hf", 0.3785, 0.6652, 0.882], ["O", 0.1594, 0.4908, 0.1655], ["O", 0.8136, 0.3265, 0.3181], ["O", 0.9437, 0.0236, 0.5977], ["O", 0.1328, 0.8769, 0.1079], ["O", 0.4089, 0.7859, 0.0369], ["O", 0.2869, 0.2861, 0.0855], ["O", 0.7641, 0.0026, 0.8705], ["O", 0.4674, 0.3545, 0.8257], ["Hf", 0.2341, 0.8719, 0.5243], ["Hf", 0.4626, 0.2824, 0.3763], ["O", 0.0784, 0.9225, 0.7713], ["O", 0.1233, 0.15, 0.9595], ["O", 0.2892, 0.9867, 0.6301], ["Hf", 0.8986, 0.4401, 0.4388], ["Hf", 0.2772, 0.5549, 0.2851], ["O", 0.4114, 0.1466, 0.2813], ["Hf", 0.776, 0.1567, 0.3798], ["O", 0.6609, 0.7638, 0.9756], ["O", 0.5893, 0.7057, 0.4824], ["O", 0.2748, 0.001, 0.8732], ["Hf", 0.8025, 0.2786, 0.6778], ["Ga", 0.2825, 0.627, 0.593], ["O", 0.049, 0.3529, 0.3575], ["O", 0.3211, 0.5578, 0.0017], ["Ga", 0.2564, 0.2413, 0.9308], ["Hf", 0.7152, 0.6021, 0.9973], ["Hf", 0.3805, 0.3286, 0.6723], ["Hf", 0.5154, 0.7573, 0.6432], ["O", 0.5445, 0.5712, 0.9221], ["Hf", 0.8149, 0.3108, 0.1438], ["O", 0.5322, 0.4444, 0.3967], ["O", 0.7444, 0.3962, 0.5699], ["Hf", 0.4442, 0.1936, 0.1051], ["Hf", 0.6229, 0.8926, 0.8616], ["Hf", 0.7508, 0.0563, 0.0448], ["O", 0.0267, 0.4362, 0.5621], ["Hf", 0.0904, 0.7387, 0.8002], ["O", 0.6292, 0.6148, 0.6728], ["O", 0.9705, 0.7856, 0.2351], ["O", 0.6958, 0.1412, 0.6866], ["O", 0.6486, 0.6614, 0.1736], ["O", 0.1689, 0.737, 0.633], ["O", 0.5401, 0.931, 0.5632], ["O", 0.3514, 0.2862, 0.5066], ["O", 0.1544, 0.1468, 0.247], ["O", 0.1223, 0.3776, 0.9026], ["O", 0.5165, 0.4315, 0.6235], ["O", 0.9379, 0.3448, 0.7765], ["O", 0.258, 0.5371, 0.4643], ["O", 0.1393, 0.2, 0.53], ["Hf", 0.8126, 0.6722, 0.6949], ["O", 0.7155, 0.4487, 0.1023], ["O", 0.2284, 0.4154, 0.6551], ["Hf", 0.9062, 0.9046, 0.4703], ["Hf", 0.9859, 0.2504, 0.9235], ["O", 0.2518, 0.196, 0.7673], ["O", 0.6002, 0.1869, 0.4457], ["O", 0.2764, 0.3649, 0.3181], ["O", 0.9459, 0.5606, 0.3298], ["O", 0.9848, 0.3255, 0.1024], ["O", 0.0673, 0.6738, 0.9792], ["O", 0.7204, 0.5408, 0.347], ["O", 0.0684, 0.8585, 0.441], ["O", 0.6887, 0.3314, 0.8077], ["O", 0.8742, 0.2369, 0.5163], ["O", 0.3981, 0.6198, 0.708], ["O", 0.2122, 0.7054, 0.2851], ["O", 0.9767, 0.6082, 0.7368], ["Hf", 0.1594, 0.5294, 0.9959], ["Hf", 0.2768, 0.9022, 0.0132], ["O", 0.5468, 0.8822, 0.2742], ["O", 0.6922, 0.8176, 0.7211], ["O", 0.8927, 0.819, 0.6271], ["O", 0.6069, 0.956, 0.0471], ["Hf", 0.5934, 0.4773, 0.7834], ["O", 0.407, 0.1809, 0.9337], ["Hf", 0.902, 0.9511, 0.7587], ["Hf", 0.0718, 0.4606, 0.7318], ["Hf", 0.5823, 0.4968, 0.235], ["Ga", 0.1227, 0.8317, 0.2804], ["O", 0.7625, 0.5612, 0.8379], ["O", 0.3686, 0.7617, 0.5345], ["O", 0.4782, 0.8014, 0.808], ["O", 0.8568, 0.664, 0.0877], ["Ga", 0.3682, 0.0548, 0.7508], ["O", 0.8175, 0.5919, 0.5443], ["O", 0.6053, 0.1865, 0.0161], ["Hf", 0.8341, 0.6673, 0.2669], ["Hf", 0.641, 0.5301, 0.5113], ["O", 0.93, 0.0642, 0.3765]]}, "structure_after_r2scan": {"lattice_angstrom": [[11.458, 0.185, -0.09], [0.185, 11.302, 0.058], [-0.09, 0.058, 11.66]], "sites_fractional": [["Ga", 0.5949, 0.0848, 0.5792], ["O", 0.5097, 0.3364, 0.2066], ["O", 0.2416, 0.7843, 0.8783], ["O", 0.8317, 0.2062, 0.0063], ["O", 0.7389, 0.9924, 0.4541], ["O", 0.4848, 0.1739, 0.6676], ["Hf", 0.5412, 0.7845, 0.1406], ["Ga", 0.2721, 0.0562, 0.2644], ["O", 0.7657, 0.1408, 0.2129], ["Hf", 0.9651, 0.7973, 0.0445], ["O", 0.4986, 0.0278, 0.8218], ["O", 0.9115, 0.127, 0.793], ["Hf", 0.1385, 0.3191, 0.2097], ["Hf", 0.1906, 0.3728, 0.4732], ["O", 0.7908, 0.789, 0.382], ["O", 0.9065, 0.7727, 0.8591], ["O", 0.4527, 0.6071, 0.2232], ["Hf", 0.5672, 0.1905, 0.8617], ["O", 0.1952, 0.5742, 0.8185], ["O", 0.2166, 0.9416, 0.3593], ["Hf", 0.6293, 0.8568, 0.4205], ["Ga", 0.0364, 0.1291, 0.4759], ["O", 0.8677, 0.9452, 0.0046], ["O", 0.3385, 0.0286, 0.1183], ["Ga", 0.1437, 0.0319, 0.7868], ["Hf", 0.3742, 0.66, 0.8753], ["O", 0.16, 0.503, 0.1661], ["O", 0.8242, 0.3219, 0.323], ["O", 0.0416, 0.9899, 0.5665], ["O", 0.1188, 0.8842, 0.0926], ["O", 0.4116, 0.7927, 0.0242], ["O", 0.2676, 0.2881, 0.0779], ["O", 0.7044, 0.0422, 0.884], ["O", 0.4821, 0.3579, 0.8255], ["Hf", 0.1916, 0.8853, 0.5306], ["Hf", 0.4647, 0.2862, 0.3758], ["O", 0.041, 0.9184, 0.8052], ["O", 0.1114, 0.1455, 0.9052], ["O", 0.2482, 0.0007, 0.66], ["Hf", 0.9038, 0.4414, 0.4423], ["Hf", 0.2872, 0.5698, 0.272], ["O", 0.4032, 0.1476, 0.2874], ["Hf", 0.785, 0.1541, 0.3878], ["O", 0.6451, 0.7526, 0.9934], ["O", 0.579, 0.7024, 0.4856], ["O", 0.279, 0.0119, 0.8779], ["Hf", 0.8189, 0.249, 0.6766], ["Ga", 0.2705, 0.6308, 0.586], ["O", 0.0522, 0.3596, 0.3558], ["O", 0.3269, 0.5617, 0.0084], ["Ga", 0.2476, 0.239, 0.9192], ["Hf", 0.7171, 0.5945, 0.0026], ["Hf", 0.3942, 0.3437, 0.6728], ["Hf", 0.4958, 0.7586, 0.6351], ["O", 0.5492, 0.5642, 0.917], ["Hf", 0.8271, 0.3055, 0.1506], ["O", 0.5399, 0.4469, 0.4008], ["O", 0.762, 0.3842, 0.5645], ["Hf", 0.4318, 0.1991, 0.1124], ["Hf", 0.5946, 0.8905, 0.8888], ["Hf", 0.7372, 0.0571, 0.0581], ["O", 0.0362, 0.4337, 0.5615], ["Hf", 0.0849, 0.734, 0.8031], ["O", 0.6356, 0.6279, 0.6837], ["O", 0.9582, 0.7991, 0.2195], ["O", 0.7302, 0.0993, 0.6605], ["O", 0.6636, 0.6568, 0.1861], ["O", 0.1531, 0.74, 0.6373], ["O", 0.5447, 0.9276, 0.5648], ["O", 0.3641, 0.3045, 0.5087], ["O", 0.1443, 0.1513, 0.2436], ["O", 0.1224, 0.3738, 0.8984], ["O", 0.5372, 0.4385, 0.6273], ["O", 0.9446, 0.3472, 0.7668], ["O", 0.2559, 0.5599, 0.4445], ["O", 0.1657, 0.2039, 0.5037], ["Hf", 0.8142, 0.68, 0.7143], ["O", 0.7172, 0.442, 0.1114], ["O", 0.2412, 0.4446, 0.641], ["Hf", 0.9093, 0.8963, 0.4771], ["Hf", 0.9717, 0.2502, 0.9109], ["O", 0.2791, 0.2278, 0.7583], ["O", 0.6053, 0.1846, 0.4439], ["O", 0.2827, 0.3729, 0.3131], ["O", 0.9553, 0.5688, 0.3398], ["O", 0.9898, 0.331, 0.0959], ["O", 0.0725, 0.6699, 0.9781], ["O", 0.7339, 0.5362, 0.3578], ["O", 0.0569, 0.8109, 0.4288], ["O", 0.6975, 0.3043, 0.7978], ["O", 0.8995, 0.2148, 0.5193], ["O", 0.3908, 0.6211, 0.6987], ["O", 0.2265, 0.7256, 0.2465], ["O", 0.9825, 0.6013, 0.7365], ["Hf", 0.1678, 0.5209, 0.9959], ["Hf", 0.2693, 0.9048, 0.011], ["O", 0.5366, 0.8742, 0.2839], ["O", 0.7092, 0.8385, 0.7741], ["O", 0.8736, 0.8419, 0.6375], ["O", 0.6059, 0.9442, 0.0729], ["Hf", 0.6131, 0.4703, 0.7857], ["O", 0.4052, 0.1935, 0.9425], ["Hf", 0.853, 0.9508, 0.7974], ["Hf", 0.0819, 0.457, 0.7289], ["Hf", 0.5923, 0.4966, 0.2454], ["Ga", 0.1105, 0.8322, 0.2744], ["O", 0.7721, 0.5489, 0.8484], ["O", 0.3461, 0.7828, 0.5409], ["O", 0.4762, 0.7958, 0.802], ["O", 0.8618, 0.6553, 0.0853], ["Ga", 0.3641, 0.0763, 0.7441], ["O", 0.8208, 0.5966, 0.5616], ["O", 0.5976, 0.1852, 0.0357], ["Hf", 0.8396, 0.6673, 0.2654], ["Hf", 0.655, 0.5302, 0.5221], ["O", 0.936, 0.0495, 0.3741]]}, "run_times": ["r²SCAN and HSE06 on the channel's crystal in our DFT code (8 atoms): 8 s on 16 vCPUs (Intel Xeon).", "melt, quench and vibrations of the glass with PET-MAD, 6 runs (116 atoms): 2,748 to 3,529 s each on 4 vCPUs (AMD EPYC).", "r²SCAN relaxation of the glass in our DFT code, 6 runs (116 atoms): 183 to 1,103 s each on 16 vCPUs (AMD EPYC).", "levels of the glass in our DFT code, once with HSE06 and twice with dielectric-dependent PBE0, 6 runs (116 atoms): 951 to 1,694 s each on 16 vCPUs (AMD EPYC).", "melt and quench of the insulator on the channel with PET-MAD, 10 runs (267 atoms): 1,238 to 2,472 s each on 16 vCPUs (AMD EPYC).", "r²SCAN relaxation of the stack in our DFT code, 10 runs (363 atoms): 192 to 507 s each on 16 vCPUs (AMD EPYC)."]}